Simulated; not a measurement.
{"material": "amorphous Si₀.₆Ge₀.₄O₁.₄₅N₀.₃₆ on GaN", "family": "amorphous insulators on GaN and silicon carbide", "design": {"channel": "GaN", "host": "Si", "guest": "Ge", "share": 0.4, "nitrogen": 0.2}, "what": "one periodic stack of amorphous Si₀.₆Ge₀.₄O₁.₄₅N₀.₃₆ and GaN(0001), with two interfaces", "formula": "Ga120Ge18H18N138O72Si27", "method": "Quenched from the melt with the learned potential PET-MAD, and partly relaxed in r²SCAN with the channel's inner planes held. The barriers use this stack's line-up, HSE06 edges for the channel, and dielectric-dependent PBE0 edges for the vibrating glass. The channel is two mirrored halves, whose backs are capped with hydrogen and face each other across a gap.", "check_against_measurements": {"summary": "Barriers for holes were compared with 18 photoemission values from three groups, mostly of simple oxides on GaN. A change of insulator within one group's values was 0.63 eV off, against 1.03 eV for predicting no change, but among the metal oxides alone it was hardly better than predicting no change. Barriers for electrons failed the same check (1.6 eV off, no better than no change), and oxynitrides, the interface's own dipole and the other properties are unchecked.", "properties": {"barrier for holes": {"bar": "missed, with an error in a change of 0.63 eV, where 0.5 was allowed and predicting no change gives 1.03", "least_change_taken_as_resolved": "0.65 eV"}}, "failed": {"barrier for electrons": "an error in a change of 1.63 eV, against a bar of 0.50 and 1.60 for predicting no change"}}, "known_limit": "Against 12 measured cases on GaN and SiC, ten of this method's conduction edges were within about 0.8 eV, as often high as low. MgO's was about 3 eV too low, and that of an oxide of Al and Ti 1.5 eV too high. So a change in the barrier for electrons between insulators was no better than predicting none.", "caveats": ["By our own rule, a cell is partly crystallised if its cations' strongest Bragg peak is over half a perfect crystal's. Glassy ones have 0.15 to 0.4 of it, and some lie between.", "The hybrid's gaps of these glasses can miss those of real films by about 2 eV either way. Silica's is 9.9 eV against a measured 8.9 (Afanas'ev and Stesmans, 2000), and MgO's barriers on GaN are 2.3 eV for holes and 0.1 for electrons, against a measured 1.2 and 2.8 (Supardan and colleagues, 2019)."], "against_photoemission": "This very pair wasn't compared. In the check's SiO₂ on GaN, the barrier for holes is within 0.1 eV of the median of 2 series of measurements (whose values span 1.2 eV). Nitrogen moves the valence edge, and this design may miss by another amount.", "quench_ps": 13.8, "partly_crystallised": false, "strongest_bragg_peak_of_the_cations": 0.169, "barriers_ev": {"electrons": null, "holes": null}, "r2scan_gap_at_one_k_point_ev": 0.105, "largest_force_left_ev_angstrom": 0.094, "structure_from_learned_potential": {"lattice_angstrom": [[9.567, 5.524, 0.0], [-9.567, 5.524, 0.0], [0.0, 0.0, 47.861]], "sites_fractional": [["Ga", 0.0113, 0.5027, 0.5847], ["Ga", 0.1746, 0.837, 0.5848], ["Ga", 0.9938, 0.9904, 0.5866], ["Ga", 0.1663, 0.3224, 0.5922], ["Ga", 0.3436, 0.6644, 0.5877], ["Ga", 0.3377, 0.1731, 0.5869], ["Ga", 0.5103, 0.4982, 0.5868], ["Ga", 0.6711, 0.8337, 0.5807], ["Ga", 0.5015, 0.9964, 0.5854], ["Ga", 0.6736, 0.33, 0.5863], ["Ga", 0.8463, 0.6669, 0.5864], ["Ga", 0.8332, 0.1631, 0.5855], ["N", 0.1789, 0.6691, 0.5725], ["N", 0.3382, 0.0066, 0.5732], ["N", 0.1627, 0.1609, 0.5747], ["N", 0.336, 0.4903, 0.5751], ["N", 0.4999, 0.8293, 0.5714], ["N", 0.5089, 0.3345, 0.5728], ["N", 0.6758, 0.665, 0.5725], ["N", 0.8368, 0.0018, 0.571], ["N", 0.6675, 0.1632, 0.5723], ["N", 0.841, 0.4967, 0.5721], ["N", 0.0055, 0.833, 0.5719], ["N", 0.005, 0.3312, 0.5745], ["Ga", 0.1688, 0.6672, 0.5319], ["Ga", 0.3339, 0.0015, 0.5322], ["Ga", 0.1657, 0.1666, 0.5332], ["Ga", 0.3329, 0.4977, 0.5334], ["Ga", 0.4983, 0.8322, 0.5312], ["Ga", 0.5013, 0.3336, 0.5321], ["Ga", 0.6678, 0.665, 0.5316], ["Ga", 0.8348, 0.0013, 0.531], ["Ga", 0.6667, 0.1665, 0.5318], ["Ga", 0.8342, 0.4994, 0.5318], ["Ga", 0.0002, 0.8333, 0.5317], ["Ga", 0.0015, 0.333, 0.5328], ["N", 0.0, 0.5, 0.5186], ["N", 0.1667, 0.8333, 0.5186], ["N", 0.0, 0.0, 0.5186], ["N", 0.1667, 0.3333, 0.5186], ["N", 0.3333, 0.6667, 0.5186], ["N", 0.3333, 0.1667, 0.5186], ["N", 0.5, 0.5, 0.5186], ["N", 0.6667, 0.8333, 0.5186], ["N", 0.5, 0.0, 0.5186], ["N", 0.6667, 0.3333, 0.5186], ["N", 0.8333, 0.6667, 0.5186], ["N", 0.8333, 0.1667, 0.5186], ["Ga", 0.0, 0.5, 0.4777], ["Ga", 0.1667, 0.8333, 0.4777], ["Ga", 0.0, 0.0, 0.4777], ["Ga", 0.1667, 0.3333, 0.4777], ["Ga", 0.3333, 0.6667, 0.4777], ["Ga", 0.3333, 0.1667, 0.4777], ["Ga", 0.5, 0.5, 0.4777], ["Ga", 0.6667, 0.8333, 0.4777], ["Ga", 0.5, 0.0, 0.4777], ["Ga", 0.6667, 0.3333, 0.4777], ["Ga", 0.8333, 0.6667, 0.4777], ["Ga", 0.8333, 0.1667, 0.4777], ["N", 0.1667, 0.6667, 0.4643], ["N", 0.3333, 1.0, 0.4643], ["N", 0.1667, 0.1667, 0.4643], ["N", 0.3333, 0.5, 0.4643], ["N", 0.5, 0.8333, 0.4643], ["N", 0.5, 0.3333, 0.4643], ["N", 0.6667, 0.6667, 0.4643], ["N", 0.8333, 1.0, 0.4643], ["N", 0.6667, 0.1667, 0.4643], ["N", 0.8333, 0.5, 0.4643], ["N", 0.0, 0.8333, 0.4643], ["N", 1.0, 0.3333, 0.4643], ["Ga", 0.1667, 0.6667, 0.4234], ["Ga", 0.3333, 1.0, 0.4234], ["Ga", 0.1667, 0.1667, 0.4234], ["Ga", 0.3333, 0.5, 0.4234], ["Ga", 0.5, 0.8333, 0.4234], ["Ga", 0.5, 0.3333, 0.4234], ["Ga", 0.6667, 0.6667, 0.4234], ["Ga", 0.8333, 1.0, 0.4234], ["Ga", 0.6667, 0.1667, 0.4234], ["Ga", 0.8333, 0.5, 0.4234], ["Ga", 0.0, 0.8333, 0.4234], ["Ga", 1.0, 0.3333, 0.4234], ["N", 0.0, 0.5, 0.4101], ["N", 0.1667, 0.8333, 0.4101], ["N", 0.0, 0.0, 0.4101], ["N", 0.1667, 0.3333, 0.4101], ["N", 0.3333, 0.6667, 0.4101], ["N", 0.3333, 0.1667, 0.4101], ["N", 0.5, 0.5, 0.4101], ["N", 0.6667, 0.8333, 0.4101], ["N", 0.5, 0.0, 0.4101], ["N", 0.6667, 0.3333, 0.4101], ["N", 0.8333, 0.6667, 0.4101], ["N", 0.8333, 0.1667, 0.4101], ["Ga", 0.0, 0.5, 0.3692], ["Ga", 0.1667, 0.8333, 0.3692], ["Ga", 0.0, 0.0, 0.3692], ["Ga", 0.1667, 0.3333, 0.3692], ["Ga", 0.3333, 0.6667, 0.3692], ["Ga", 0.3333, 0.1667, 0.3692], ["Ga", 0.5, 0.5, 0.3692], ["Ga", 0.6667, 0.8333, 0.3692], ["Ga", 0.5, 0.0, 0.3692], ["Ga", 0.6667, 0.3333, 0.3692], ["Ga", 0.8333, 0.6667, 0.3692], ["Ga", 0.8333, 0.1667, 0.3692], ["N", 0.1667, 0.6667, 0.3558], ["N", 0.3333, 1.0, 0.3558], ["N", 0.1667, 0.1667, 0.3558], ["N", 0.3333, 0.5, 0.3558], ["N", 0.5, 0.8333, 0.3558], ["N", 0.5, 0.3333, 0.3558], ["N", 0.6667, 0.6667, 0.3558], ["N", 0.8333, 1.0, 0.3558], ["N", 0.6667, 0.1667, 0.3558], ["N", 0.8333, 0.5, 0.3558], ["N", 0.0, 0.8333, 0.3558], ["N", 1.0, 0.3333, 0.3558], ["H", 0.3333, 1.0, 0.3345], ["H", 0.1667, 0.1667, 0.3345], ["H", 0.3333, 0.5, 0.3345], ["H", 0.5, 0.8333, 0.3345], ["H", 0.6667, 0.6667, 0.3345], ["H", 0.6667, 0.1667, 0.3345], ["H", 0.8333, 0.5, 0.3345], ["H", 0.0, 0.8333, 0.3345], ["H", 1.0, 0.3333, 0.3345], ["Ga", 0.0033, 0.5004, 0.0036], ["Ga", 0.1596, 0.8399, 0.9997], ["Ga", 0.9985, 0.0072, 0.9975], ["Ga", 0.1675, 0.3368, 0.999], ["Ga", 0.3329, 0.6722, 0.9984], ["Ga", 0.3367, 0.1714, 0.9994], ["Ga", 0.5009, 0.5034, 0.0024], ["Ga", 0.6621, 0.8326, 0.0022], ["Ga", 0.4919, 0.9945, 0.9983], ["Ga", 0.6689, 0.3342, 0.0043], ["Ga", 0.8325, 0.6728, 0.003], ["Ga", 0.8307, 0.1636, 0.0008], ["N", 0.1653, 0.6735, 0.0132], ["N", 0.3302, 0.0027, 0.0126], ["N", 0.1687, 0.1702, 0.0116], ["N", 0.3352, 0.5048, 0.0127], ["N", 0.4963, 0.8337, 0.0138], ["N", 0.5028, 0.338, 0.014], ["N", 0.6651, 0.6658, 0.0149], ["N", 0.8302, 0.9985, 0.0136], ["N", 0.6608, 0.1626, 0.0132], ["N", 0.836, 0.5051, 0.0135], ["N", 0.9945, 0.84, 0.0143], ["N", 0.9996, 0.3308, 0.0147], ["Ga", 0.1677, 0.6688, 0.0542], ["Ga", 0.3333, 0.0004, 0.0537], ["Ga", 0.1665, 0.1668, 0.0534], ["Ga", 0.3329, 0.5009, 0.0541], ["Ga", 0.4989, 0.8334, 0.0543], ["Ga", 0.4993, 0.3335, 0.0551], ["Ga", 0.6664, 0.6667, 0.0555], ["Ga", 0.8339, 0.9998, 0.0543], ["Ga", 0.6655, 0.1642, 0.0544], ["Ga", 0.8344, 0.5013, 0.0553], ["Ga", 0.0002, 0.8354, 0.0547], ["Ga", 0.0003, 0.332, 0.0549], ["N", 0.0, 0.5, 0.0676], ["N", 0.1667, 0.8333, 0.0676], ["N", 0.0, 0.0, 0.0676], ["N", 0.1667, 0.3333, 0.0676], ["N", 0.3333, 0.6667, 0.0676], ["N", 0.3333, 0.1667, 0.0676], ["N", 0.5, 0.5, 0.0676], ["N", 0.6667, 0.8333, 0.0676], ["N", 0.5, 0.0, 0.0676], ["N", 0.6667, 0.3333, 0.0676], ["N", 0.8333, 0.6667, 0.0676], ["N", 0.8333, 0.1667, 0.0676], ["Ga", 0.0, 0.5, 0.1085], ["Ga", 0.1667, 0.8333, 0.1085], ["Ga", 0.0, 0.0, 0.1085], ["Ga", 0.1667, 0.3333, 0.1085], ["Ga", 0.3333, 0.6667, 0.1085], ["Ga", 0.3333, 0.1667, 0.1085], ["Ga", 0.5, 0.5, 0.1085], ["Ga", 0.6667, 0.8333, 0.1085], ["Ga", 0.5, 0.0, 0.1085], ["Ga", 0.6667, 0.3333, 0.1085], ["Ga", 0.8333, 0.6667, 0.1085], ["Ga", 0.8333, 0.1667, 0.1085], ["N", 0.1667, 0.6667, 0.1219], ["N", 0.3333, 1.0, 0.1219], ["N", 0.1667, 0.1667, 0.1219], ["N", 0.3333, 0.5, 0.1219], ["N", 0.5, 0.8333, 0.1219], ["N", 0.5, 0.3333, 0.1219], ["N", 0.6667, 0.6667, 0.1219], ["N", 0.8333, 1.0, 0.1219], ["N", 0.6667, 0.1667, 0.1219], ["N", 0.8333, 0.5, 0.1219], ["N", 0.0, 0.8333, 0.1219], ["N", 1.0, 0.3333, 0.1219], ["Ga", 0.1667, 0.6667, 0.1628], ["Ga", 0.3333, 1.0, 0.1628], ["Ga", 0.1667, 0.1667, 0.1628], ["Ga", 0.3333, 0.5, 0.1628], ["Ga", 0.5, 0.8333, 0.1628], ["Ga", 0.5, 0.3333, 0.1628], ["Ga", 0.6667, 0.6667, 0.1628], ["Ga", 0.8333, 1.0, 0.1628], ["Ga", 0.6667, 0.1667, 0.1628], ["Ga", 0.8333, 0.5, 0.1628], ["Ga", 0.0, 0.8333, 0.1628], ["Ga", 1.0, 0.3333, 0.1628], ["N", 0.0, 0.5, 0.1762], ["N", 0.1667, 0.8333, 0.1762], ["N", 0.0, 0.0, 0.1762], ["N", 0.1667, 0.3333, 0.1762], ["N", 0.3333, 0.6667, 0.1762], ["N", 0.3333, 0.1667, 0.1762], ["N", 0.5, 0.5, 0.1762], ["N", 0.6667, 0.8333, 0.1762], ["N", 0.5, 0.0, 0.1762], ["N", 0.6667, 0.3333, 0.1762], ["N", 0.8333, 0.6667, 0.1762], ["N", 0.8333, 0.1667, 0.1762], ["Ga", 0.0, 0.5, 0.2171], ["Ga", 0.1667, 0.8333, 0.2171], ["Ga", 0.0, 0.0, 0.2171], ["Ga", 0.1667, 0.3333, 0.2171], ["Ga", 0.3333, 0.6667, 0.2171], ["Ga", 0.3333, 0.1667, 0.2171], ["Ga", 0.5, 0.5, 0.2171], ["Ga", 0.6667, 0.8333, 0.2171], ["Ga", 0.5, 0.0, 0.2171], ["Ga", 0.6667, 0.3333, 0.2171], ["Ga", 0.8333, 0.6667, 0.2171], ["Ga", 0.8333, 0.1667, 0.2171], ["N", 0.1667, 0.6667, 0.2304], ["N", 0.3333, 1.0, 0.2304], ["N", 0.1667, 0.1667, 0.2304], ["N", 0.3333, 0.5, 0.2304], ["N", 0.5, 0.8333, 0.2304], ["N", 0.5, 0.3333, 0.2304], ["N", 0.6667, 0.6667, 0.2304], ["N", 0.8333, 1.0, 0.2304], ["N", 0.6667, 0.1667, 0.2304], ["N", 0.8333, 0.5, 0.2304], ["N", 0.0, 0.8333, 0.2304], ["N", 1.0, 0.3333, 0.2304], ["H", 0.3333, 1.0, 0.2517], ["H", 0.1667, 0.1667, 0.2517], ["H", 0.3333, 0.5, 0.2517], ["H", 0.5, 0.8333, 0.2517], ["H", 0.6667, 0.6667, 0.2517], ["H", 0.6667, 0.1667, 0.2517], ["H", 0.8333, 0.5, 0.2517], ["H", 0.0, 0.8333, 0.2517], ["H", 1.0, 0.3333, 0.2517], ["O", 0.8232, 0.707, 0.9606], ["Ge", 0.0778, 0.2075, 0.6638], ["N", 0.3592, 0.6282, 0.6283], ["O", 0.3746, 0.1477, 0.7176], ["O", 0.2807, 0.9688, 0.8078], ["O", 0.6538, 0.8349, 0.6192], ["Ge", 0.9195, 0.5889, 0.6961], ["Si", 0.2136, 0.8103, 0.688], ["O", 0.9035, 0.831, 0.7644], ["O", 0.6279, 0.7792, 0.9655], ["O", 0.0556, 0.0158, 0.8395], ["O", 0.4962, 0.7823, 0.7139], ["O", 0.6051, 0.3701, 0.7274], ["O", 0.3892, 0.0974, 0.6547], ["Si", 0.8978, 0.8683, 0.8362], ["O", 0.0033, 0.4639, 0.9645], ["Ge", 0.8014, 0.9336, 0.6445], ["Si", 0.1676, 0.5059, 0.9491], ["N", 0.8226, 0.1691, 0.9614], ["O", 0.3852, 0.2158, 0.9621], ["O", 0.5971, 0.1304, 0.7415], ["Ge", 0.65, 0.863, 0.9034], ["Si", 0.5067, 0.2106, 0.7389], ["O", 0.3431, 0.2531, 0.6214], ["N", 0.2968, 0.6655, 0.9593], ["O", 0.1146, 0.2863, 0.7525], ["N", 0.3847, 0.4167, 0.7739], ["O", 0.4936, 0.8281, 0.9175], ["O", 0.0052, 0.2301, 0.9172], ["O", 0.5553, 0.9291, 0.8179], ["O", 0.2266, 0.7407, 0.7167], ["N", 0.7821, 0.9029, 0.8225], ["O", 0.5479, 0.579, 0.7069], ["N", 0.2105, 0.6662, 0.833], ["Ge", 0.6457, 0.404, 0.8843], ["O", 0.5257, 0.4243, 0.865], ["Ge", 0.7227, 0.502, 0.6406], ["O", 0.7994, 0.1309, 0.6237], ["O", 0.6479, 0.6826, 0.765], ["O", 0.0526, 0.2831, 0.695], ["Si", 0.9929, 0.3536, 0.9016], ["O", 0.6541, 0.9107, 0.7679], ["Si", 0.9828, 0.7769, 0.9443], ["O", 0.8462, 0.7802, 0.8655], ["Si", 0.3818, 0.8207, 0.9402], ["O", 0.1608, 0.8242, 0.6228], ["O", 0.848, 0.3462, 0.9141], ["O", 0.1084, 0.0756, 0.7271], ["Si", 0.4611, 0.4209, 0.8352], ["O", 0.186, 0.381, 0.9614], ["O", 0.7974, 0.9865, 0.9199], ["N", 0.3882, 0.8276, 0.7694], ["O", 0.9542, 0.8293, 0.9147], ["N", 0.6593, 0.785, 0.6681], ["Si", 0.0408, 0.6829, 0.6365], ["O", 0.4638, 0.6701, 0.7983], ["O", 0.3588, 0.8649, 0.6712], ["Ge", 0.3534, 0.7303, 0.7356], ["Ge", 0.7346, 0.1325, 0.7631], ["Ge", 0.1244, 0.9766, 0.81], ["O", 0.4841, 0.3608, 0.6694], ["O", 0.9366, 0.9464, 0.6233], ["Ge", 0.7469, 0.2284, 0.645], ["N", 0.1317, 0.5086, 0.9136], ["N", 0.0594, 0.6913, 0.6717], ["Si", 0.9581, 0.7247, 0.7567], ["Si", 0.7025, 0.9786, 0.8371], ["O", 0.6531, 0.7063, 0.9147], ["Si", 0.2176, 0.0838, 0.7043], ["Ge", 0.5922, 0.4537, 0.6977], ["Si", 0.3587, 0.2239, 0.6537], ["O", 0.6937, 0.3525, 0.9632], ["O", 0.8775, 0.475, 0.8276], ["Ge", 0.5349, 0.3419, 0.9475], ["O", 0.7765, 0.5611, 0.8972], ["Si", 0.6665, 0.6822, 0.9477], ["O", 0.8945, 0.3494, 0.6636], ["Ge", 0.5369, 0.6815, 0.6398], ["Si", 0.9027, 0.7169, 0.8886], ["Si", 0.9624, 0.625, 0.8106], ["Si", 0.3448, 0.2497, 0.7864], ["Si", 0.018, 0.4031, 0.6872], ["O", 0.0792, 0.5527, 0.6246], ["N", 0.2143, 0.1718, 0.6745], ["O", 0.9832, 0.0473, 0.9603], ["N", 0.1686, 0.1193, 0.7833], ["Si", 0.065, 0.121, 0.7559], ["N", 0.9708, 0.784, 0.8172], ["O", 0.1278, 0.8212, 0.7603], ["O", 0.9045, 0.0627, 0.6686], ["N", 0.1373, 0.334, 0.6328], ["Si", 0.2383, 0.429, 0.7651], ["O", 0.2645, 0.8199, 0.9186], ["Ge", 0.8345, 0.3269, 0.95], ["O", 0.9079, 0.5918, 0.778], ["O", 0.9936, 0.6418, 0.9354], ["Si", 0.7746, 0.8585, 0.7563], ["O", 0.1083, 0.8742, 0.9645], ["O", 0.7793, 0.1546, 0.8335], ["O", 0.2822, 0.5536, 0.7431], ["O", 0.7518, 0.8423, 0.7222], ["O", 0.6863, 0.2954, 0.8657], ["O", 0.3829, 0.2692, 0.8199], ["O", 0.1685, 0.5215, 0.6731], ["O", 0.451, 0.952, 0.9612], ["Si", 0.6167, 0.7484, 0.7033], ["O", 0.3498, 0.4742, 0.8415], ["O", 0.6195, 0.0996, 0.6671], ["Ge", 0.2404, 0.8238, 0.7863], ["O", 0.4509, 0.2117, 0.7702], ["Si", 0.9075, 0.1062, 0.9403], ["N", 0.8788, 0.6399, 0.6246], ["O", 0.9783, 0.3555, 0.8681], ["O", 0.5447, 0.3098, 0.913], ["O", 0.4816, 0.9645, 0.6224], ["N", 0.7531, 0.5224, 0.6784], ["Si", 0.5215, 0.8387, 0.7898], ["Ge", 0.8328, 0.3207, 0.8471], ["Ge", 0.1166, 0.6663, 0.9085], ["O", 0.6534, 0.9256, 0.8698], ["O", 0.5834, 0.5482, 0.6266], ["O", 0.5829, 0.5272, 0.8133], ["O", 0.0345, 0.6943, 0.8797], ["O", 0.8946, 0.0398, 0.7581], ["N", 0.6824, 0.331, 0.6262], ["N", 0.1397, 0.6728, 0.8103], ["Ge", 0.2818, 0.5576, 0.8219], ["O", 0.9085, 0.6754, 0.7252], ["O", 0.9643, 0.4684, 0.7111], ["Si", 0.1935, 0.5067, 0.6404], ["Si", 0.5318, 0.5719, 0.7852], ["Si", 0.4625, 0.0043, 0.6533], ["O", 0.1764, 0.9284, 0.6959], ["O", 0.5602, 0.513, 0.9582], ["O", 0.1782, 0.4546, 0.7942]]}, "structure_after_r2scan": {"lattice_angstrom": [[9.567, 5.524, 0.0], [-9.567, 5.524, 0.0], [0.0, 0.0, 47.861]], "sites_fractional": [["Ga", 0.008, 0.5013, 0.5847], ["Ga", 0.1717, 0.8353, 0.5851], ["Ga", 0.9903, 0.9879, 0.5869], ["Ga", 0.1632, 0.3208, 0.5921], ["Ga", 0.3396, 0.6626, 0.5878], ["Ga", 0.3344, 0.1712, 0.587], ["Ga", 0.5068, 0.4971, 0.5867], ["Ga", 0.6687, 0.8329, 0.5813], ["Ga", 0.4989, 0.9954, 0.5855], ["Ga", 0.6696, 0.328, 0.5864], ["Ga", 0.8426, 0.6649, 0.5865], ["Ga", 0.8308, 0.1635, 0.5852], ["N", 0.1761, 0.6679, 0.5725], ["N", 0.3351, 0.0049, 0.5732], ["N", 0.1595, 0.159, 0.5747], ["N", 0.3334, 0.4896, 0.5749], ["N", 0.4974, 0.828, 0.5717], ["N", 0.5052, 0.3333, 0.5728], ["N", 0.6731, 0.6644, 0.5725], ["N", 0.8341, 0.0006, 0.5713], ["N", 0.6641, 0.1619, 0.572], ["N", 0.8379, 0.4951, 0.5722], ["N", 0.0025, 0.831, 0.572], ["N", 0.0033, 0.3312, 0.5741], ["Ga", 0.1686, 0.6672, 0.532], ["Ga", 0.3335, 0.0014, 0.5323], ["Ga", 0.1651, 0.1662, 0.5333], ["Ga", 0.3326, 0.4976, 0.5334], ["Ga", 0.4981, 0.8322, 0.5314], ["Ga", 0.5009, 0.3336, 0.5322], ["Ga", 0.6677, 0.6652, 0.5318], ["Ga", 0.8345, 0.001, 0.5312], ["Ga", 0.6662, 0.1664, 0.5318], ["Ga", 0.8338, 0.4992, 0.5319], ["Ga", 0.9999, 0.8332, 0.5319], ["Ga", 0.0013, 0.3332, 0.5328], ["N", 0.0, 0.5, 0.5186], ["N", 0.1667, 0.8333, 0.5186], ["N", 0.0, 0.0, 0.5186], ["N", 0.1667, 0.3333, 0.5186], ["N", 0.3333, 0.6667, 0.5186], ["N", 0.3333, 0.1667, 0.5186], ["N", 0.5, 0.5, 0.5186], ["N", 0.6667, 0.8333, 0.5186], ["N", 0.5, 0.0, 0.5186], ["N", 0.6667, 0.3333, 0.5186], ["N", 0.8333, 0.6667, 0.5186], ["N", 0.8333, 0.1667, 0.5186], ["Ga", 0.0, 0.5, 0.4777], ["Ga", 0.1667, 0.8333, 0.4777], ["Ga", 0.0, 0.0, 0.4777], ["Ga", 0.1667, 0.3333, 0.4777], ["Ga", 0.3333, 0.6667, 0.4777], ["Ga", 0.3333, 0.1667, 0.4777], ["Ga", 0.5, 0.5, 0.4777], ["Ga", 0.6667, 0.8333, 0.4777], ["Ga", 0.5, 0.0, 0.4777], ["Ga", 0.6667, 0.3333, 0.4777], ["Ga", 0.8333, 0.6667, 0.4777], ["Ga", 0.8333, 0.1667, 0.4777], ["N", 0.1667, 0.6667, 0.4643], ["N", 0.3333, 1.0, 0.4643], ["N", 0.1667, 0.1667, 0.4643], ["N", 0.3333, 0.5, 0.4643], ["N", 0.5, 0.8333, 0.4643], ["N", 0.5, 0.3333, 0.4643], ["N", 0.6667, 0.6667, 0.4643], ["N", 0.8333, 1.0, 0.4643], ["N", 0.6667, 0.1667, 0.4643], ["N", 0.8333, 0.5, 0.4643], ["N", 0.0, 0.8333, 0.4643], ["N", 1.0, 0.3333, 0.4643], ["Ga", 0.1667, 0.6667, 0.4234], ["Ga", 0.3333, 1.0, 0.4234], ["Ga", 0.1667, 0.1667, 0.4234], ["Ga", 0.3333, 0.5, 0.4234], ["Ga", 0.5, 0.8333, 0.4234], ["Ga", 0.5, 0.3333, 0.4234], ["Ga", 0.6667, 0.6667, 0.4234], ["Ga", 0.8333, 1.0, 0.4234], ["Ga", 0.6667, 0.1667, 0.4234], ["Ga", 0.8333, 0.5, 0.4234], ["Ga", 0.0, 0.8333, 0.4234], ["Ga", 1.0, 0.3333, 0.4234], ["N", 0.0, 0.5, 0.4101], ["N", 0.1667, 0.8333, 0.4101], ["N", 0.0, 0.0, 0.4101], ["N", 0.1667, 0.3333, 0.4101], ["N", 0.3333, 0.6667, 0.4101], ["N", 0.3333, 0.1667, 0.4101], ["N", 0.5, 0.5, 0.4101], ["N", 0.6667, 0.8333, 0.4101], ["N", 0.5, 0.0, 0.4101], ["N", 0.6667, 0.3333, 0.4101], ["N", 0.8333, 0.6667, 0.4101], ["N", 0.8333, 0.1667, 0.4101], ["Ga", 0.0, 0.5, 0.3692], ["Ga", 0.1667, 0.8333, 0.3692], ["Ga", 0.0, 0.0, 0.3692], ["Ga", 0.1667, 0.3333, 0.3692], ["Ga", 0.3333, 0.6667, 0.3692], ["Ga", 0.3333, 0.1667, 0.3692], ["Ga", 0.5, 0.5, 0.3692], ["Ga", 0.6667, 0.8333, 0.3692], ["Ga", 0.5, 0.0, 0.3692], ["Ga", 0.6667, 0.3333, 0.3692], ["Ga", 0.8333, 0.6667, 0.3692], ["Ga", 0.8333, 0.1667, 0.3692], ["N", 0.1667, 0.6667, 0.3558], ["N", 0.3333, 1.0, 0.3558], ["N", 0.1667, 0.1667, 0.3558], ["N", 0.3333, 0.5, 0.3558], ["N", 0.5, 0.8333, 0.3558], ["N", 0.5, 0.3333, 0.3558], ["N", 0.6667, 0.6667, 0.3558], ["N", 0.8333, 1.0, 0.3558], ["N", 0.6667, 0.1667, 0.3558], ["N", 0.8333, 0.5, 0.3558], ["N", 0.0, 0.8333, 0.3558], ["N", 1.0, 0.3333, 0.3558], ["H", 0.3333, 1.0, 0.3345], ["H", 0.1667, 0.1667, 0.3345], ["H", 0.3333, 0.5, 0.3345], ["H", 0.5, 0.8333, 0.3345], ["H", 0.6667, 0.6667, 0.3345], ["H", 0.6667, 0.1667, 0.3345], ["H", 0.8333, 0.5, 0.3345], ["H", 0.0, 0.8333, 0.3345], ["H", 1.0, 0.3333, 0.3345], ["Ga", 0.0034, 0.5012, 0.0031], ["Ga", 0.1601, 0.8411, 0.9993], ["Ga", 0.9983, 0.0075, 0.997], ["Ga", 0.1672, 0.338, 0.9987], ["Ga", 0.3329, 0.6726, 0.9978], ["Ga", 0.3368, 0.1725, 0.9991], ["Ga", 0.5019, 0.5045, 0.0017], ["Ga", 0.6626, 0.8333, 0.0022], ["Ga", 0.4917, 0.995, 0.998], ["Ga", 0.6684, 0.3349, 0.0037], ["Ga", 0.8329, 0.6739, 0.0025], ["Ga", 0.8304, 0.1639, 0.0003], ["N", 0.1654, 0.6743, 0.013], ["N", 0.3304, 0.0037, 0.0126], ["N", 0.1685, 0.1712, 0.0115], ["N", 0.3358, 0.5056, 0.0126], ["N", 0.4963, 0.8342, 0.0137], ["N", 0.5033, 0.3392, 0.014], ["N", 0.6659, 0.6664, 0.015], ["N", 0.8308, 0.9994, 0.0135], ["N", 0.6606, 0.1634, 0.013], ["N", 0.836, 0.5057, 0.0133], ["N", 0.9946, 0.8408, 0.0142], ["N", 0.9993, 0.3317, 0.0146], ["Ga", 0.1676, 0.6689, 0.054], ["Ga", 0.3332, 0.0005, 0.0536], ["Ga", 0.1665, 0.167, 0.0532], ["Ga", 0.3332, 0.501, 0.0538], ["Ga", 0.4987, 0.8333, 0.0541], ["Ga", 0.4994, 0.3337, 0.0549], ["Ga", 0.6664, 0.6666, 0.0553], ["Ga", 0.8339, 1.0, 0.0541], ["Ga", 0.6654, 0.1643, 0.0542], ["Ga", 0.8343, 0.5014, 0.055], ["Ga", 0.0, 0.8354, 0.0545], ["Ga", 0.0002, 0.3321, 0.0547], ["N", 0.0, 0.5, 0.0676], ["N", 0.1667, 0.8333, 0.0676], ["N", 0.0, 0.0, 0.0676], ["N", 0.1667, 0.3333, 0.0676], ["N", 0.3333, 0.6667, 0.0676], ["N", 0.3333, 0.1667, 0.0676], ["N", 0.5, 0.5, 0.0676], ["N", 0.6667, 0.8333, 0.0676], ["N", 0.5, 0.0, 0.0676], ["N", 0.6667, 0.3333, 0.0676], ["N", 0.8333, 0.6667, 0.0676], ["N", 0.8333, 0.1667, 0.0676], ["Ga", 0.0, 0.5, 0.1085], ["Ga", 0.1667, 0.8333, 0.1085], ["Ga", 0.0, 0.0, 0.1085], ["Ga", 0.1667, 0.3333, 0.1085], ["Ga", 0.3333, 0.6667, 0.1085], ["Ga", 0.3333, 0.1667, 0.1085], ["Ga", 0.5, 0.5, 0.1085], ["Ga", 0.6667, 0.8333, 0.1085], ["Ga", 0.5, 0.0, 0.1085], ["Ga", 0.6667, 0.3333, 0.1085], ["Ga", 0.8333, 0.6667, 0.1085], ["Ga", 0.8333, 0.1667, 0.1085], ["N", 0.1667, 0.6667, 0.1219], ["N", 0.3333, 1.0, 0.1219], ["N", 0.1667, 0.1667, 0.1219], ["N", 0.3333, 0.5, 0.1219], ["N", 0.5, 0.8333, 0.1219], ["N", 0.5, 0.3333, 0.1219], ["N", 0.6667, 0.6667, 0.1219], ["N", 0.8333, 1.0, 0.1219], ["N", 0.6667, 0.1667, 0.1219], ["N", 0.8333, 0.5, 0.1219], ["N", 0.0, 0.8333, 0.1219], ["N", 1.0, 0.3333, 0.1219], ["Ga", 0.1667, 0.6667, 0.1628], ["Ga", 0.3333, 1.0, 0.1628], ["Ga", 0.1667, 0.1667, 0.1628], ["Ga", 0.3333, 0.5, 0.1628], ["Ga", 0.5, 0.8333, 0.1628], ["Ga", 0.5, 0.3333, 0.1628], ["Ga", 0.6667, 0.6667, 0.1628], ["Ga", 0.8333, 1.0, 0.1628], ["Ga", 0.6667, 0.1667, 0.1628], ["Ga", 0.8333, 0.5, 0.1628], ["Ga", 0.0, 0.8333, 0.1628], ["Ga", 1.0, 0.3333, 0.1628], ["N", 0.0, 0.5, 0.1762], ["N", 0.1667, 0.8333, 0.1762], ["N", 0.0, 0.0, 0.1762], ["N", 0.1667, 0.3333, 0.1762], ["N", 0.3333, 0.6667, 0.1762], ["N", 0.3333, 0.1667, 0.1762], ["N", 0.5, 0.5, 0.1762], ["N", 0.6667, 0.8333, 0.1762], ["N", 0.5, 0.0, 0.1762], ["N", 0.6667, 0.3333, 0.1762], ["N", 0.8333, 0.6667, 0.1762], ["N", 0.8333, 0.1667, 0.1762], ["Ga", 0.0, 0.5, 0.2171], ["Ga", 0.1667, 0.8333, 0.2171], ["Ga", 0.0, 0.0, 0.2171], ["Ga", 0.1667, 0.3333, 0.2171], ["Ga", 0.3333, 0.6667, 0.2171], ["Ga", 0.3333, 0.1667, 0.2171], ["Ga", 0.5, 0.5, 0.2171], ["Ga", 0.6667, 0.8333, 0.2171], ["Ga", 0.5, 0.0, 0.2171], ["Ga", 0.6667, 0.3333, 0.2171], ["Ga", 0.8333, 0.6667, 0.2171], ["Ga", 0.8333, 0.1667, 0.2171], ["N", 0.1667, 0.6667, 0.2304], ["N", 0.3333, 1.0, 0.2304], ["N", 0.1667, 0.1667, 0.2304], ["N", 0.3333, 0.5, 0.2304], ["N", 0.5, 0.8333, 0.2304], ["N", 0.5, 0.3333, 0.2304], ["N", 0.6667, 0.6667, 0.2304], ["N", 0.8333, 1.0, 0.2304], ["N", 0.6667, 0.1667, 0.2304], ["N", 0.8333, 0.5, 0.2304], ["N", 0.0, 0.8333, 0.2304], ["N", 1.0, 0.3333, 0.2304], ["H", 0.3333, 1.0, 0.2517], ["H", 0.1667, 0.1667, 0.2517], ["H", 0.3333, 0.5, 0.2517], ["H", 0.5, 0.8333, 0.2517], ["H", 0.6667, 0.6667, 0.2517], ["H", 0.6667, 0.1667, 0.2517], ["H", 0.8333, 0.5, 0.2517], ["H", 0.0, 0.8333, 0.2517], ["H", 1.0, 0.3333, 0.2517], ["O", 0.8242, 0.7081, 0.9606], ["Ge", 0.0678, 0.2019, 0.6632], ["N", 0.3516, 0.6237, 0.6283], ["O", 0.3587, 0.1453, 0.718], ["O", 0.2708, 0.9613, 0.8076], ["O", 0.6483, 0.8302, 0.6198], ["Ge", 0.909, 0.5821, 0.6963], ["Si", 0.2047, 0.8038, 0.688], ["O", 0.8954, 0.8253, 0.7646], ["O", 0.6291, 0.7798, 0.9657], ["O", 0.047, 0.0139, 0.8384], ["O", 0.4867, 0.7764, 0.714], ["O", 0.5948, 0.3617, 0.727], ["O", 0.3882, 0.0983, 0.6568], ["Si", 0.8905, 0.8656, 0.8357], ["O", 0.001, 0.4629, 0.9643], ["Ge", 0.7951, 0.9177, 0.6456], ["Si", 0.1655, 0.5062, 0.9483], ["N", 0.8198, 0.1682, 0.9611], ["O", 0.3865, 0.2185, 0.9622], ["O", 0.5769, 0.1167, 0.7399], ["Ge", 0.6491, 0.8614, 0.9023], ["Si", 0.4923, 0.2034, 0.7386], ["O", 0.3365, 0.245, 0.6216], ["N", 0.2944, 0.6655, 0.959], ["O", 0.107, 0.2793, 0.7513], ["N", 0.3758, 0.4104, 0.7732], ["O", 0.4964, 0.8265, 0.9185], ["O", 0.0023, 0.2314, 0.9173], ["O", 0.5465, 0.9236, 0.8174], ["O", 0.217, 0.7327, 0.7165], ["N", 0.7711, 0.8955, 0.8223], ["O", 0.5362, 0.5722, 0.7077], ["N", 0.2039, 0.6584, 0.8338], ["Ge", 0.644, 0.4058, 0.8829], ["O", 0.5242, 0.4255, 0.8638], ["Ge", 0.7135, 0.4969, 0.6409], ["O", 0.7951, 0.1359, 0.6226], ["O", 0.6406, 0.6758, 0.7642], ["O", 0.0404, 0.2759, 0.6942], ["Si", 0.9901, 0.3533, 0.9008], ["O", 0.6427, 0.9015, 0.7674], ["Si", 0.9841, 0.7783, 0.9438], ["O", 0.842, 0.7852, 0.8662], ["Si", 0.3811, 0.8204, 0.9397], ["O", 0.1521, 0.8201, 0.6229], ["O", 0.8466, 0.3481, 0.9137], ["O", 0.09, 0.0639, 0.7263], ["Si", 0.4533, 0.4181, 0.8342], ["O", 0.1845, 0.3826, 0.9614], ["O", 0.7955, 0.9851, 0.9194], ["N", 0.3784, 0.8223, 0.7693], ["O", 0.9533, 0.8297, 0.9147], ["N", 0.65, 0.7745, 0.6686], ["Si", 0.0326, 0.6787, 0.6366], ["O", 0.4546, 0.663, 0.7972], ["O", 0.3499, 0.8597, 0.6709], ["Ge", 0.3436, 0.7243, 0.736], ["Ge", 0.717, 0.1217, 0.7606], ["Ge", 0.1153, 0.9697, 0.8093], ["O", 0.4699, 0.3608, 0.6696], ["O", 0.9295, 0.9365, 0.6233], ["Ge", 0.7386, 0.2245, 0.6447], ["N", 0.1289, 0.5087, 0.9131], ["N", 0.0496, 0.6849, 0.6718], ["Si", 0.9477, 0.717, 0.757], ["Si", 0.6931, 0.9736, 0.8361], ["O", 0.6532, 0.706, 0.9148], ["Si", 0.2028, 0.0753, 0.7041], ["Ge", 0.5807, 0.448, 0.6979], ["Si", 0.3499, 0.2189, 0.6542], ["O", 0.6923, 0.3521, 0.9629], ["O", 0.8652, 0.4727, 0.829], ["Ge", 0.5342, 0.3439, 0.9466], ["O", 0.7763, 0.5617, 0.8966], ["Si", 0.6674, 0.6841, 0.9475], ["O", 0.8854, 0.3478, 0.6632], ["Ge", 0.5282, 0.676, 0.6401], ["Si", 0.9006, 0.719, 0.888], ["Si", 0.9533, 0.6202, 0.8107], ["Si", 0.3356, 0.244, 0.786], ["Si", 0.0079, 0.3977, 0.687], ["O", 0.0727, 0.5495, 0.6244], ["N", 0.2012, 0.1619, 0.6739], ["O", 0.9805, 0.0477, 0.9602], ["N", 0.1601, 0.1125, 0.7826], ["Si", 0.0548, 0.1142, 0.7555], ["N", 0.9623, 0.7792, 0.8179], ["O", 0.1169, 0.8101, 0.7605], ["O", 0.8929, 0.0571, 0.6677], ["N", 0.1308, 0.3303, 0.6325], ["Si", 0.2284, 0.421, 0.7648], ["O", 0.2658, 0.8199, 0.9179], ["Ge", 0.8331, 0.3266, 0.9493], ["O", 0.8931, 0.5846, 0.7785], ["O", 0.998, 0.6451, 0.9355], ["Si", 0.7662, 0.8522, 0.7563], ["O", 0.1075, 0.8765, 0.9646], ["O", 0.7708, 0.1497, 0.833], ["O", 0.27, 0.5472, 0.7433], ["O", 0.7443, 0.8378, 0.7221], ["O", 0.6826, 0.2892, 0.867], ["O", 0.3746, 0.2647, 0.8195], ["O", 0.1594, 0.5158, 0.673], ["O", 0.4464, 0.9504, 0.9613], ["Si", 0.6071, 0.7417, 0.704], ["O", 0.344, 0.472, 0.8414], ["O", 0.6145, 0.0923, 0.6668], ["Ge", 0.2282, 0.8117, 0.787], ["O", 0.4438, 0.2068, 0.7704], ["Si", 0.9046, 0.1053, 0.9397], ["N", 0.8704, 0.6344, 0.6248], ["O", 0.9711, 0.3495, 0.8676], ["O", 0.5426, 0.3153, 0.9123], ["O", 0.4707, 0.9629, 0.6223], ["N", 0.7418, 0.5164, 0.6786], ["Si", 0.5105, 0.8303, 0.7895], ["Ge", 0.8251, 0.3157, 0.8464], ["Ge", 0.1167, 0.6679, 0.9074], ["O", 0.6452, 0.9248, 0.8696], ["O", 0.5762, 0.5451, 0.6264], ["O", 0.575, 0.5218, 0.8122], ["O", 0.0338, 0.6983, 0.8794], ["O", 0.8849, 0.0329, 0.7586], ["N", 0.6723, 0.3266, 0.6263], ["N", 0.1258, 0.6605, 0.8093], ["Ge", 0.2625, 0.5453, 0.8221], ["O", 0.8966, 0.6671, 0.7254], ["O", 0.9535, 0.4609, 0.7111], ["Si", 0.1855, 0.5023, 0.6404], ["Si", 0.5224, 0.5662, 0.7843], ["Si", 0.4557, 0.0006, 0.6537], ["O", 0.1672, 0.9215, 0.6958], ["O", 0.562, 0.5149, 0.9588], ["O", 0.1656, 0.4377, 0.7944]]}, "definitions": "The barrier for holes is the channel's valence edge less the insulator's, and that for electrons is the insulator's conduction edge less the channel's. By our own rule, the glass's valence edge passes over one filled level for every 20 anions, which in oxides usually puts it 0.2 to 0.7 eV under the highest, and with nitrogen can put it further. Its conduction edge passes over up to as many empty levels that are spread over fewer than ten atoms.", "notes_on_the_results": {"why_null": "Most of this design's stacks have no gap, so charge can cross their interfaces and pin the line-up. The mean barriers are left null, as are those of each stack with no gap."}, "run_times": ["r²SCAN and HSE06 on the channel's crystal (4 atoms): 11 s on 16 vCPUs (Intel Xeon).", "melt, quench and vibrations of the glass with PET-MAD, 6 runs (118 atoms): 2,638 to 5,033 s each on 4 vCPUs (AMD EPYC).", "r²SCAN relaxation of the glass in the DFT code, 6 runs (118 atoms): 192 to 680 s each on 16 vCPUs (AMD EPYC, Intel Xeon).", "levels of the glass in the DFT code, once with HSE06 and twice with dielectric-dependent PBE0, 6 runs (118 atoms): 280 to 522 s each on 16 vCPUs (AMD EPYC, Intel Xeon).", "melt and quench of the insulator on the channel with PET-MAD, 10 runs (303 atoms): 642 to 4,480 s each on 16 vCPUs (AMD EPYC, Intel Xeon).", "r²SCAN relaxation of the stack in the DFT code, 10 runs (393 atoms): 382 to 1,134 s each on 16 vCPUs (AMD EPYC, Intel Xeon)."]}